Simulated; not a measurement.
{"formula": "CuHg2AlS4", "space_group": "I-4", "property": "vacancy", "of": {"defect": "Hg vacancy", "site": ["Hg", "2c", 0, 0.5, 0.25], "charge": 0}, "method": {"name": "r²SCAN supercell, relaxed in a fixed cell", "program": "dft", "known_error": "In 25 pure metals the vacancy's energy was 0.3 eV from the measured one on average and up to 1.1 eV off, and five vacancies other than O's in compounds with a gap were 0.2 to 1.1 eV too low; no alloy or metallic compound was checked, and of magnetic compounds only two oxides, whose O vacancies were 0.3 and 0.9 eV too high."}, "notes": ["It is in a supercell of 64 atoms that repeats every 11.3 Å.", "In the compound the chemical potential of Hg is at most its element's, and wherever it is lower, the vacancy costs less by as much.", "This functional tends to spread holes that may really be localised, with a distortion and a deep level, and no starting structure was made to localise a single one.", "Only the neutral defect was calculated, though in a crystal with a gap a charged one may cost less.", "An element's sites are numbered in the order in which the structure lists them.", "The values leave out spin–orbit coupling.", "The remaining notes are on the crystal's structure and ground state.", "r²SCAN puts Cu's and Ag's filled d levels too high, so such a compound's gap is typically 0.6 to 1.1 eV too narrow, and can close."], "caution": "Some of these results are doubtful; see the notes after them.", "structure": {"cell": {"a": 5.648, "c": 10.938}, "sites": [["Cu", "2a", 0, 0, 0], ["Hg", "2b", 0, 0, 0.5], ["Hg", "2c", 0, 0.5, 0.25], ["Al", "2d", 0, 0.5, 0.75], ["S", "8g", 0.2057, 0.2531, 0.8745]], "relaxed_in": "r²SCAN", "starting_structure": "a calculated one from the Alexandria database"}, "values": {"formation_energy_with_its_atom_put_in_its_element_eV": 1.14, "the_same_with_no_atom_moved_eV": 1.78, "element_as": "solid Hg (space group R-3m)", "change_of_net_moment_muB": null}, "ground_state": {"method": "r²SCAN", "program": "dft", "energy_above_hull_meV_per_atom": 16, "magnetic_order": "none"}, "notes_on_the_results": {"notes": ["Of the sites that DFT relaxed, the cheapest is Hg2.", "Relaxing moves the nearest atoms: 4 S by 0.14 Å inwards.", "It has a moment of 0.99 μB. This cell's electrons don't divide between the spins in whole numbers, as a lone defect's would, so its moment is unsure. The crystal's gap in r²SCAN is 0.50 eV, and the vacancy leaves 2.0 holes in the valence band or near it. Electrons or holes crowd the band of so small a cell, and an estimate of that, 0.37 eV, has been taken off the energy. Even so, the vacancy's energy can lie 0.5 eV from a lone one's.", "A learned potential (PET-OMat) gave DFT its first guesses, and found no other low minimum by pushing the atoms around this vacancy. From the undistorted crystal, DFT reached the same energy. Four further starting structures for DFT had a new bond between two of the vacancy's anions. Those gave no clearly lower form. Also relaxed: Hg1 from its first guess, 0.05 eV higher (its largest move is Hg's 0.26 Å); Hg2 from a starting structure with bonded anions, 1.38 eV higher (its largest move is S's 1.21 Å and its shortest new contact is S–S at 2.16 Å); Hg1 from a starting structure with bonded anions, 1.94 eV higher (its largest move is S's 1.31 Å and its shortest new contact is S–S at 2.17 Å)."]}, "run_times": {"this_property": ["The learned potential PET-OMat, relaxations of a supercell with a vacancy (63 atoms, 2 defect positions): 43 s on 16 vCPUs (AMD EPYC).", "r²SCAN relaxation in a fixed cell, 13 runs (2×2×2 k-mesh): from 26 s (63 atoms, spin-polarised, 2 steps) to 98 s (63 atoms, spin-polarised, 4 steps) on 16 vCPUs, summing to 12 min.", "r²SCAN single point, 18 runs (63 atoms, spin-polarised): from 31 s (2×2×2 k-mesh) to 1.9 min (32 k-points) on 16 vCPUs, summing to 19 min.", "r²SCAN single point (8 atoms, 4×4×4 k-mesh): 6 s on 4 vCPUs (Intel Xeon 6975P-C).", "Together these used 8.4 vCPU-hours.", "Its runs, timed or not, include those on the perfect crystal, but not any shared ones behind its element's energy."]}}